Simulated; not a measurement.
{"material": "amorphous W₇₅Zr₂₅", "nominal_atomic_percent": {"W": 75.0, "Zr": 25.0}, "how_its_cells_were_made": "The learned potential PET-MAD-S 1.6 cooled 6 melts of about 100 atoms (starting temperature 3000 to 3500 K) at 23 to 220 K/ps, with its pressure corrected to DFT's, to 45% of their starting temperature, and then to 300 K in a few ps. VASP, in r²SCAN at one k-point, without spin, then relaxed each glass's atoms and volume at 0 K. So fast a quench leaves more disorder than a real glass has, and the composition may really crystallise or unmix.", "cell": "Number 5 of 6. One cell's values scatter about the glass's.", "atoms_in_the_cell": {"W": 75, "Zr": 25}, "structure": {"method": "A learned potential's quench, relaxed in r²SCAN by VASP.", "cubic_cell_side_angstrom": 12.185, "positions_angstrom": {"W": [[4.95, 4.85, 11.18], [7.18, 3.36, 11.0], [10.74, 0.84, 1.18], [0.28, 7.94, 9.8], [6.83, 9.02, 0.82], [4.26, 1.89, 0.44], [6.0, 3.73, 1.29], [8.22, 11.61, 2.04], [5.54, 3.28, 8.47], [4.36, 5.85, 8.74], [5.71, 11.73, 0.61], [0.33, 0.04, 3.57], [3.34, 9.15, 6.91], [2.14, 5.58, 9.96], [5.71, 8.22, 8.45], [1.42, 2.03, 2.18], [1.37, 9.74, 2.81], [10.16, 9.64, 9.01], [8.22, 1.98, 3.27], [7.5, 10.38, 8.68], [3.58, 5.64, 3.83], [3.71, 3.07, 3.19], [7.47, 12.07, 4.79], [11.03, 7.77, 7.1], [3.46, 2.85, 10.26], [8.97, 3.61, 1.27], [3.99, 6.76, 6.33], [7.71, 5.8, 2.6], [2.27, 11.47, 7.87], [6.86, 0.44, 7.24], [0.85, 9.01, 0.18], [0.57, 9.51, 7.62], [7.23, 3.24, 6.28], [8.35, 7.92, 7.65], [2.09, 7.18, 2.07], [11.51, 7.88, 2.51], [11.57, 5.79, 5.37], [10.05, 12.16, 4.08], [4.44, 4.14, 6.15], [5.81, 1.1, 2.8], [1.27, 1.58, 8.78], [7.92, 8.36, 10.43], [9.59, 1.72, 11.0], [1.75, 6.93, 7.66], [1.16, 1.6, 11.7], [8.73, 9.74, 3.57], [11.53, 3.33, 0.66], [10.47, 8.7, 11.62], [1.71, 10.7, 5.27], [10.86, 2.24, 8.65], [4.89, 10.91, 8.39], [6.63, 8.04, 3.22], [0.5, 3.62, 10.46], [9.96, 6.8, 9.62], [2.83, 7.16, 11.78], [5.4, 7.47, 10.99], [9.84, 4.26, 10.39], [9.1, 8.08, 1.58], [8.25, 2.61, 8.64], [7.56, 1.46, 0.56], [11.36, 9.85, 4.75], [1.18, 11.61, 0.91], [4.0, 1.29, 7.94], [10.34, 5.56, 2.44], [2.52, 3.77, 7.92], [6.25, 3.92, 3.84], [9.28, 10.45, 6.44], [5.2, 1.84, 5.29], [9.29, 1.58, 6.24], [5.93, 10.55, 3.1], [5.69, 10.07, 10.76], [10.96, 10.48, 1.71], [1.81, 4.85, 5.65], [9.33, 0.06, 8.74], [11.0, 2.51, 3.29]], "Zr": [[8.78, 11.1, 11.44], [4.45, 11.51, 5.62], [9.44, 5.0, 7.24], [2.2, 1.62, 5.48], [6.67, 6.2, 5.75], [3.27, 12.02, 2.89], [3.89, 8.76, 4.01], [1.23, 7.71, 4.93], [11.97, 5.14, 8.36], [6.32, 0.73, 10.1], [8.02, 6.0, 12.01], [7.21, 5.58, 9.11], [2.56, 4.32, 0.62], [6.54, 9.39, 5.92], [3.79, 9.48, 0.9], [0.77, 4.74, 3.04], [11.79, 2.95, 6.03], [9.31, 7.45, 4.82], [11.89, 6.13, 12.12], [3.24, 12.02, 10.77], [12.0, 11.4, 10.36], [5.02, 6.48, 1.53], [2.86, 9.07, 9.79], [9.17, 4.31, 4.53], [11.69, 12.1, 6.87]]}}, "density": {"method": "The volume that VASP's r²SCAN gave after the learned potential's quench.", "known_error": "Against 31 measured amorphous metals it was 3% high on average, and its root-mean-square error in a change was 9%.", "g_per_cm3": 14.7}, "resistivity": {"method": "Calculated by the Kubo–Greenwood formula, in r²SCAN without spin, by our plane-wave PAW DFT code, at 500 eV on a shifted 3×3×3 mesh. The formula's delta function is broadened to a half-width of 0.1 eV at 1/e of its height. The conductivity is averaged over the axes. The structure is VASP's relaxed one, with no thermal motion, so the temperature enters only by the Fermi function. Spin–orbit coupling, localisation beyond the cell, and a real sample's impurities, voids and surfaces are left out.", "known_error": "It narrowly missed our bar on 93 measured amorphous metals with under 40% of Mn, Fe and Co. It was about 10% low on average, and the root-mean-square error of the logarithm was 26% (32% among films), against 53% for one constant. By a split made afterwards, the 71 that are based on transition metals give 21% against 28%, with 83% of clearly different pairs in the right order, where our bar is 85%. All ten that measure over 300 µΩ cm came out at 0.4 to 0.7 of that. Only one of the 93 held nitrogen, and none was a boride or phosphide of an early transition metal.", "cautions": ["Some of these results are doubtful; see the notes after them."], "at_300_k_microohm_cm": 148.0, "at_other_broadenings_microohm_cm": {"0.05 eV": 160.0, "0.2 eV": 143.0, "0.4 eV": 138.0}, "notes_on_the_results": {"cautions": ["In this cell, the program found no broadening at which the conductivity is level at 300 K.", "Among the checked alloys that were calculated at 100 to 200 µΩ cm, one constant did as well as this method (22%), so a small difference from another such alloy may not be real."]}}, "density_of_states": {"method": "Our sums over the same levels, in r²SCAN without spin, by our plane-wave PAW DFT code, each broadened by exp(−x²/s²) with s = 0.15 eV, and counting both spins.", "known_error": "It wasn't checked against measurements. A measured Sommerfeld coefficient is larger than the bare one, by the electrons' coupling to vibrations and spins.", "at_the_fermi_level_per_ev_and_atom": 0.78}, "run_times": ["r²SCAN ground state and Kubo–Greenwood sums in our DFT code (100 atoms): 420 s on 16 vCPUs (AMD EPYC)."]}